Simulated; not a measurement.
{"formula": "GeNTe", "space_group": "C2/m", "property": "band gap", "method": {"name": "HSE06, without phonons or spin–orbit coupling, but for the values that name the coupling", "program": "dft", "known_error": "In our tests on 27 semiconductors to which it gave under 1 eV, HSE06 missed the measured gap by 0.2 eV on average."}, "notes": ["HSE06's band edges were sought on its k-mesh, at points where the ground state's bands lie at or near their edges, and where its own levels pointed to a narrower gap. So a place that symmetry doesn't fix is usually taken from those bands, and is only rough.", "The change that spin–orbit coupling makes to the gap is from HSE06 made self-consistent with it.", "In our tests on 16 gaps under 4 eV, HSE06 with the coupling was 0.2 eV narrower than measured on average, and it can be 1 eV narrower in an ionic crystal.", "Coordinates of k are in the reciprocal axes of the conventional cell."], "values": {"band_gap_eV": 0.76, "gap_type": "indirect", "valence_top_at": "near k = (0.38, 0.38, 0.14)", "conduction_bottom_at": "near k = (0.43, 0.43, −0.62)", "least_direct_gap_eV": 0.83, "least_direct_gap_at": "near k = (0.4, 0.4, 0.14)", "band_gap_with_spin_orbit_eV": 0.7, "least_direct_gap_with_spin_orbit_eV": 0.77}, "structure": {"cell": {"a": 5.959, "b": 5.957, "c": 9.375, "beta": 102.46}, "sites": [["Ge", "4i", 0.2071, 0, 0.3731], ["N", "4i", 0.0927, 0, 0.0229], ["Te", "4i", 0.3069, 0, 0.6674]], "relaxed_in": "r²SCAN+rVV10", "starting_structure": "a calculated one from the Alexandria database"}, "ground_state": {"method": "r²SCAN+rVV10", "program": "dft", "energy_above_hull_meV_per_atom": 170, "band_gap_eV": 0.44, "band_gap_with_spin_orbit_eV": 0.4, "magnetic_order": "none"}, "notes_on_the_results": {"notes": ["At their nearest, the two edges' k-points lie 0.18 Å⁻¹ apart."]}, "run_times": {"this_property": ["HSE06 single point with band energies, 2 runs (6 atoms): 11 s (30 k-points, bands at 3 k-points) and 18 s (128 k-points, bands at 6 k-points) on 16 vCPUs (AMD EPYC).", "HSE06+SOC single point with band energies (6 atoms, 30 k-points, bands at 3 k-points): 57 s on 16 vCPUs (AMD EPYC).", "Together these used 23 vCPU-minutes."]}}